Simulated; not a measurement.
{"formula": "AgSn2(PO4)3", "space_group": "R-3c", "property": "Raman spectrum", "method": {"name": "harmonic modes at Γ, from force constants, Born charges and Raman tensors by perturbation theory in r²SCAN, with Placzek's formula for a powder's areas at 532 nm and 300 K, off resonance", "program": "The DFT code, with our own scripts for the modes, their symmetries and their areas", "known_error": "In our tests on 40 insulators, half of 110 measured Raman lines were met within 1.4%, and nine in ten within 7%; none of those crystals had an imaginary mode at Γ."}, "notes": ["Strongest means of largest area. Widths aren't calculated, and a narrow line may stand taller.", "Only a few kinds of bond are examined in naming a mode's motion, so it may also stretch others.", "The values leave out spin–orbit coupling.", "The remaining notes are on the crystal's structure and ground state.", "r²SCAN puts Cu's and Ag's filled d levels too high, so such a compound's gap is typically 0.8 to 1.5 eV too narrow, and can close."], "caution": "Some of these results are doubtful; see the notes after them.", "structure": {"cell": {"a": 8.658, "c": 22.618}, "sites": [["Ag", "6b", 0, 0, 0], ["Sn", "12c", 0, 0, 0.147], ["P", "18e", 0.2915, 0, 0.25], ["O", "36f", 0.0232, 0.1899, 0.9114], ["O", "36f", 0.0275, 0.2089, 0.1942]], "relaxed_in": "r²SCAN", "starting_structure": "a calculated one from the Materials Cloud three-dimensional crystals database, as copied in the data set Massive Atomic Diversity"}, "values": {"lines_allowed_by_symmetry": 25, "strongest_line_cm-1": null, "strongest_line_percent_of_area": null, "strongest_line_efficiency_1e-9_per_cm_per_sr": null, "total_efficiency_1e-9_per_cm_per_sr": null, "lines": [{"frequency_cm-1": 41, "symmetry": "Eg", "area_percent_of_strongest": null, "kinetic_energy_and_motion": "O 82%; turns PO₄ groups"}, {"frequency_cm-1": 119, "symmetry": "A1g", "area_percent_of_strongest": null, "kinetic_energy_and_motion": "Sn 53%, O 43%"}, {"frequency_cm-1": 120, "symmetry": "Eg", "area_percent_of_strongest": null, "kinetic_energy_and_motion": "O 74%"}, {"frequency_cm-1": 123, "symmetry": "Eg", "area_percent_of_strongest": null, "kinetic_energy_and_motion": "O 50%, Sn 39%"}, {"frequency_cm-1": 158, "symmetry": "Eg", "area_percent_of_strongest": null, "kinetic_energy_and_motion": "O 58%, Sn 24%, P 19%; shifts PO₄ groups"}, {"frequency_cm-1": 178, "symmetry": "A1g", "area_percent_of_strongest": null, "kinetic_energy_and_motion": "O 74%"}, {"frequency_cm-1": 185, "symmetry": "Eg", "area_percent_of_strongest": null, "kinetic_energy_and_motion": "O 78%; turns PO₄ groups"}, {"frequency_cm-1": 244, "symmetry": "Eg", "area_percent_of_strongest": null, "kinetic_energy_and_motion": "Sn 51%, O 46%"}, {"frequency_cm-1": 293, "symmetry": "Eg", "area_percent_of_strongest": null, "kinetic_energy_and_motion": "O 77%"}, {"frequency_cm-1": 302, "symmetry": "A1g", "area_percent_of_strongest": null, "kinetic_energy_and_motion": "O 76%, Sn 21%"}, {"frequency_cm-1": 368, "symmetry": "Eg", "area_percent_of_strongest": null, "kinetic_energy_and_motion": "O 75%, Sn 16%"}, {"frequency_cm-1": 402, "symmetry": "Eg", "area_percent_of_strongest": null, "kinetic_energy_and_motion": "O 94%; bends PO₄ groups"}, {"frequency_cm-1": 417, "symmetry": "A1g", "area_percent_of_strongest": null, "kinetic_energy_and_motion": "O 92%; bends PO₄ groups"}, {"frequency_cm-1": 429, "symmetry": "Eg", "area_percent_of_strongest": null, "kinetic_energy_and_motion": "O 98%; bends PO₄ groups"}, {"frequency_cm-1": 448, "symmetry": "A1g", "area_percent_of_strongest": null, "kinetic_energy_and_motion": "O 95%; bends PO₄ groups"}, {"frequency_cm-1": 530, "symmetry": "Eg", "area_percent_of_strongest": null, "kinetic_energy_and_motion": "O 61%, P 39%; bends PO₄ groups"}, {"frequency_cm-1": 560, "symmetry": "Eg", "area_percent_of_strongest": null, "kinetic_energy_and_motion": "O 57%, P 37%; bends PO₄ groups"}, {"frequency_cm-1": 571, "symmetry": "A1g", "area_percent_of_strongest": null, "kinetic_energy_and_motion": "O 55%, P 37%; bends PO₄ groups"}, {"frequency_cm-1": 631, "symmetry": "Eg", "area_percent_of_strongest": null, "kinetic_energy_and_motion": "O 61%, P 37%; bends PO₄ groups"}, {"frequency_cm-1": 1014, "symmetry": "Eg", "area_percent_of_strongest": null, "kinetic_energy_and_motion": "O 63%, P 37%; stretches P–O antisymmetrically"}, {"frequency_cm-1": 1039, "symmetry": "Eg", "area_percent_of_strongest": null, "kinetic_energy_and_motion": "O 67%, P 33%; stretches P–O antisymmetrically"}, {"frequency_cm-1": 1073, "symmetry": "Eg", "area_percent_of_strongest": null, "kinetic_energy_and_motion": "O 93%; stretches P–O"}, {"frequency_cm-1": 1084, "symmetry": "A1g", "area_percent_of_strongest": null, "kinetic_energy_and_motion": "O 65%, P 35%; stretches P–O antisymmetrically"}, {"frequency_cm-1": 1087, "symmetry": "Eg", "area_percent_of_strongest": null, "kinetic_energy_and_motion": "O 67%, P 33%; stretches P–O antisymmetrically"}, {"frequency_cm-1": 1089, "symmetry": "A1g", "area_percent_of_strongest": null, "kinetic_energy_and_motion": "O 100%; stretches P–O symmetrically"}], "optical_modes_by_where_symmetry_allows_them": {"Raman": "8A1g + 17Eg", "infrared": "9A2u + 18Eu", "neither Raman nor infrared": "9A1u + 9A2g"}, "mean_electronic_permittivity": 2.81}, "ground_state": {"method": "r²SCAN", "program": "dft", "energy_above_hull_meV_per_atom": 0, "magnetic_order": "none"}, "notes_on_the_results": {"notes": ["Its lines under 50 cm⁻¹ aren't counted among the strongest, in the shares or in the efficiencies. They lie close to the laser's own line, and their areas go nearly as the inverse square of an unsure frequency. As calculated, and in percent of the strongest line above 50 cm⁻¹, the area is 42 at 41 cm⁻¹.", "By the unsettled areas, the line of largest area above 50 cm⁻¹, at 417 cm⁻¹ and of symmetry A1g, has an efficiency of 72.4 × 10⁻⁹ per cm and steradian, and 35% of the area of all the lines above 50 cm⁻¹. Together, they have 205 × 10⁻⁹ per cm and steradian.", "No strongest line or area counts as a value, since the structure is unstable as calculated.", "In the vibration at 417 cm⁻¹, with the largest move of an atom taken as 0.1 Å, the first-order changes of length include 0.00 to +0.02 Å for P–O (1.53 Å long) and −0.01 to +0.05 Å for Sn–O (2.01 to 2.04 Å long, and changing most at 2.01).", "For the three strongest lines above 50 cm⁻¹ by the unsettled areas, the sites with at least 15% of the kinetic energy are: O2 (77%) in the A1g line at 417 cm⁻¹; O1 (68%) and O2 (28%) in the A1g line at 448 cm⁻¹; O2 (53%) and O1 (22%) in the A1g line at 178 cm⁻¹. An element's sites are numbered in the structure's order.", "An imaginary frequency means that in r²SCAN the crystal would distort along that vibration. Moving the atoms along the vibration at 68i cm⁻¹ would lower the space group to R-3.", "An imaginary mode, A2g at 68i cm⁻¹, isn't Raman-active, and so isn't among the lines.", "Its harmonic spectrum, by frozen waves, has a mode of 68i cm⁻¹ at Γ, so the crystal may distort at 0 K, and all of this is for the undistorted structure."]}, "run_times": {"this_property": ["r²SCAN DFPT Γ-point phonons, permittivity and Born charges with their ground state (36 atoms, 25 k-points, further k-points of its own for the field's response): 2.1 min on 16 vCPUs (AMD EPYC).", "r²SCAN DFPT Raman tensors and χ⁽²⁾ with their ground state (36 atoms, 2×2×2 k-mesh, 3×3×3 k-mesh for the density and further k-points of its own for the field's response): 1.8 min on 16 vCPUs (AMD EPYC).", "Together these used 62 vCPU-minutes."]}}